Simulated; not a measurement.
{"formula": "CsLi3Sn4Br12", "space_group": "Im-3", "property": "relaxed structure and formation energy", "method": {"name": "r²SCAN+rVV10", "program": "dft"}, "notes": ["A learned potential took the relaxation's first steps, and DFT finished it. No distortion of lower symmetry was looked for, except any that an order of spins or orbitals brings, so the crystal may be unstable against one.", "The values with spin–orbit coupling rest on a further run, with no atom moved. All the others leave it out.", "The hull is built from a list of measured and predicted phases of these elements, in the same method. Most of those were relaxed by a learned potential and then loosely by DFT, which in a few left the potential's cell as it was.", "The formation energy is relative to bcc Cs, bcc Li, grey Sn and solid Br₂.", "Our list of phases has no other structure of this formula, so none was compared.", "The gap of a halide in r²SCAN+rVV10 is typically 25 to 35% too narrow, by our tests.", "With spin–orbit coupling a gap in r²SCAN+rVV10 is usually too narrow, so it needn't be nearer the real one than the gap without."], "structure": {"cell": {"a": 10.847}, "sites": [["Cs", "2a", 0, 0, 0], ["Li", "6b", 0, 0.5, 0.5], ["Sn", "8c", 0.25, 0.25, 0.25], ["Br", "24g", 0, 0.1698, 0.3201]], "relaxed_in": "r²SCAN+rVV10", "before_relaxation": {"source": "a calculated one from the Alexandria database", "space_group": "Im-3", "cell": {"a": 11.017}, "sites": [["Cs", "2a", 0, 0, 0], ["Li", "6b", 0, 0.5, 0.5], ["Sn", "8c", 0.25, 0.25, 0.25], ["Br", "24g", 0, 0.1692, 0.3204]]}}, "values": {"formation_energy_eV_per_atom": -1.168, "energy_above_hull_meV_per_atom": 75, "cohesive_energy_eV_per_atom": 3.03, "band_gap_eV": 1.84, "gap_is_direct": false, "least_direct_gap_eV": 1.91, "density_g_per_cm3": 4.13, "volume_Å3_per_atom": 31.91, "magnetic_order": "none", "formation_energy_with_spin_orbit_eV_per_atom": -1.16, "band_gap_with_spin_orbit_eV": 1.61, "least_direct_gap_with_spin_orbit_eV": 1.61, "dimensions_of_bonding": 3, "is_polar": false, "nearest_neighbours_Å": {"Li–Br": 2.68, "Sn–Br": 2.95, "Cs–Br": 3.93}, "neighbours": {"Cs": "12 Br at 3.93 Å [CsBr₁₂ icosahedron]", "Li": "4 Br at 2.68 Å [LiBr₄ square, angles 87 to 93°]", "Sn": "6 Br at 2.95 Å [SnBr₆ octahedron]", "Br": "1 Li at 2.68 Å, 2 Sn at 2.95 Å and 1 Cs at 3.93 Å"}, "lowest_mixture_of_other_formulas": [{"formula": "CsSn2Br5", "space_group": "I4/mcm", "share_of_atoms": 0.4, "formation_energy_eV_per_atom": -1.18, "structure_is_from": "the Materials Project"}, {"formula": "LiBr", "space_group": "Fm-3m", "share_of_atoms": 0.3, "formation_energy_eV_per_atom": -1.736, "structure_is_from": "the Materials Project"}, {"formula": "SnBr2", "space_group": "Pnma", "share_of_atoms": 0.3, "formation_energy_eV_per_atom": -0.832, "structure_is_from": "the Materials Project"}], "energy_above_that_mixture_meV_per_atom": 75}, "notes_on_the_results": {"notes": ["Through its 4 Br, Li shares corners with 8 Sn. Through its 6 Br, Sn shares corners with 6 Li and 6 Sn (Sn–Br–Sn 134°). That count leaves out Cs.", "No moments survive from a start with parallel spins.", "The band gap is indirect, from H to Γ. The least direct gap lies at H."], "on_the_method": {"known_error": "On compounds with a large volume per atom in our tests, it missed measured formation enthalpies by 0.06 eV per atom and volumes by 1.7% on average. Its competing phases and elements may have used any of our builds. Put on one zero, their energies agreed within 0.13 meV per atom in nine of ten, but about one magnetic run in fifty ended in another state."}}, "run_times": {"relaxation_and_ground_state": ["The learned potential PET-MAD, first guess at the structure, which DFT may not use (20 atoms): 14 s on 4 vCPUs (AMD EPYC).", "r²SCAN+rVV10 single point, 3 runs (20 atoms): from 10 s (3×3×3 k-mesh) to 26 s (3×3×3 k-mesh, spin-polarised) on 4 vCPUs (Intel Xeon), summing to 50 s.", "r²SCAN+rVV10 relaxation (20 atoms, 3×3×3 k-mesh, 5 steps): 15 s on 16 vCPUs (Intel Xeon).", "r²SCAN+rVV10 single point with band energies, 2 runs (20 atoms, 3×3×3 k-mesh): 7 s (bands at 15 k-points) and 16 s (bands at 25 k-points) on 16 vCPUs (Intel Xeon).", "r²SCAN+rVV10+SOC single point with band energies, 2 runs (20 atoms, 3×3×3 k-mesh): 14 s (bands at 9 k-points) and 14 s (with a search for the band edges over many further k-points) on 16 vCPUs (Intel Xeon).", "Together these used 22 vCPU-minutes."]}}